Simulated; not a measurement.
{"formula": "Ti2ZnN", "space_group": "Cmcm", "property": "electric field gradients and quadrupole couplings", "method": {"name": "r²SCAN", "program": "dft", "known_error": "In our tests on 74 crystals, 83 quadrupole couplings of various elements lay typically 10% from the measured ones, and within 25% four times in five, though small ones can be far off."}, "notes": ["The gradients are for atoms at rest. Vzz is the tensor's principal value of largest size. A coupling is the size of eQVzz/h, for the isotope's tabulated quadrupole moment Q (Stone, IAEA, INDC(NDS)-0833, 2021). A site's number counts its element's sites in the structure's order."], "caution": "Some of these results are doubtful; see the notes after them.", "values": {"sites": {"Ti1": {"Vzz_1e21_V_per_m2": 4.61, "asymmetry": 0.79, "isotope": "49Ti", "quadrupole_coupling_size_MHz": 27.5, "highest_NQR_line_MHz": 5.5}, "Ti2": {"Vzz_1e21_V_per_m2": -2.15, "asymmetry": 0.35, "isotope": "49Ti", "quadrupole_coupling_size_MHz": 12.8, "highest_NQR_line_MHz": 2.71}, "Zn": {"Vzz_1e21_V_per_m2": 4.64, "asymmetry": 0.1, "isotope": "67Zn", "quadrupole_coupling_size_MHz": 13.7, "highest_NQR_line_MHz": 4.1}, "N": {"Vzz_1e21_V_per_m2": -0.35, "asymmetry": 0.49, "Vzz_axis": "along c (towards a neighbouring Ti)", "isotope": "14N", "quadrupole_coupling_size_MHz": 0.174, "highest_NQR_line_MHz": 0.152}}}, "structure": {"cell": {"a": 2.992, "b": 16.233, "c": 4.145}, "sites": [["Ti", "4c", 0, 0.1121, 0.25], ["Ti", "4c", 0, 0.2888, 0.25], ["Zn", "4c", 0, 0.4597, 0.25], ["N", "4c", 0, 0.6997, 0.25]], "relaxed_in": "r²SCAN", "starting_structure": "a calculated one from the Materials Project"}, "ground_state": {"method": "r²SCAN", "program": "dft", "energy_above_hull_meV_per_atom": 0, "magnetic_order": "none"}, "notes_on_the_results": {"notes": ["By Löwdin's projections, N's p orbital along the axis of Vzz holds 1.43 electrons, and the two across it 1.42 each on average. These counts move charge from anions to cations, so they compare only between sites with like neighbours, and to about 0.03 electron. In our tests an imbalance of under 0.2 electron followed the gradient poorly.", "At Ti1, Ti2 and Zn, a coarser mesh of k-points may change the gradient by up to a quarter, or by 0.04 × 10²¹ V/m² where it is small."]}, "run_times": {"this_property": ["r²SCAN single point with electric field gradients, 2 runs (8 atoms): 11 s (1,980 k-points) and 18 s (4,160 k-points) on 16 vCPUs (AMD EPYC).", "r²SCAN single point (8 atoms, 960 k-points): 24 s on 4 vCPUs (AMD EPYC).", "Together these used 9.3 vCPU-minutes."]}}